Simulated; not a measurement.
{"formula": "Ce3AmZr4O14", "space_group": "R-3m", "property": "magnetic ground state among collinear orders", "method": {"name": "r²SCAN+U (U = 1 eV on Ce)", "program": "dft", "known_error": "On oxides and halides of Ce and uranium we have tested it on only two measured magnets, which are too few to give its error."}, "notes": ["The moments are spins alone, and a site's is that within a sphere whose radius is about 0.4 of its atom's shortest bond.", "A label such as O1 counts that element's sites, in the structure's order.", "The values with spin–orbit coupling rest on a further run, with no atom moved and the spins started along c. All the others leave it out. A small change in Ce's spin doesn't show that the coupling matters little.", "One compound that might be among its lowest competing phases, Ce₅Am₁₁O₂₄ (structure by analogy, space group P1, with 40 atoms in its primitive cell), went uncalculated, so the energy above the hull may be too low.", "Nearly all the compounds of Am from which the hull is built are copies of like elements' compounds, so a missing competing phase is likelier than usual.", "A partly filled 5f shell has several states in r²SCAN, and a calculation can end in one that is up to 0.1 eV per atom above the lowest, with another gap and another ranking of the magnetic orders. In our tests against measurement, r²SCAN bound trivalent americium too weakly, by about 0.8 eV for each Am atom, and tetravalent by 0.4. So it can make americium divalent where it really isn't.", "The moments on americium are the spins alone, without the orbital moment. In trivalent americium, the usual kind, the orbital moment cancels the spin, so americium may really have no moment.", "The electrons with a U may settle in several states, and this is the lowest that a search found in this cell. The moment on Ce is the spin alone, without the orbital moment, which opposes the spin and is usually larger.", "r²SCAN puts the filled 5f levels of americium too high and the empty ones too low, so the real gap may be much wider than r²SCAN's, as it was by 1.5 to 2 eV in our tests of three dioxides.", "The ground state's two gaps alone don't show whether spin–orbit coupling has inverted the bands."], "caution": "Some of these results are doubtful; see the notes after them.", "structure": {"cell": {"a": 7.58, "c": 18.626}, "sites": [["Ce", "9d", 0.5, 0, 0.5], ["Am", "3a", 0, 0, 0], ["Zr", "3b", 0, 0, 0.5], ["Zr", "9e", 0.5, 0, 0], ["O", "6c", 0, 0, 0.1239], ["O", "18h", 0.1389, 0.8611, 0.4443], ["O", "18h", 0.1395, 0.8605, 0.6945]], "relaxed_in": "r²SCAN+U (U = 1 eV on Ce)", "starting_structure": "a guess, made by putting other elements into another crystal's structure, with its cell estimated from like compounds, by learned potentials and a fit to DFT's volumes"}, "values": {"magnetic_order": "ferromagnetic", "kind_of_order_is_decided_in_this_method": false, "net_moment_μB_per_formula_unit": 9.0, "magnetisation_T": 0.34, "site_moments_μB": {"Ce": 0.93, "Am": 5.44, "O1": -0.03}, "with_spin_orbit": {"sizes_of_spin_moments_μB": {"Ce": 0.92, "Am": 5.24}, "net_spin_moment_μB_per_formula_unit": 8.81}, "without_it_on_the_same_k_points": {"sizes_of_spin_moments_μB": {"Ce": 0.93, "Am": 5.44}, "net_spin_moment_μB_per_formula_unit": 9.0}, "list_of_orders": [{"order": "parallel spins", "energy_meV_per_magnetic_atom": 0}, {"order": "spins opposed in 1/3 of the Ce–Ce pairs at 3.79 Å, 1/3 at 6.58 Å and 1/6 of the Am–Ce pairs at 3.80 Å", "energy_meV_per_magnetic_atom": 0.7}, {"order": "spins opposed in 2/3 of the Ce–Ce pairs at 3.79 Å, 2/3 at 6.58 Å and 1/3 of the Am–Ce pairs at 3.80 Å", "energy_meV_per_magnetic_atom": 1.9}, {"order": "Am opposed to Ce (spins opposed in none of the Ce–Ce pairs at 3.79 Å, none at 6.58 Å and all of the Am–Ce pairs at 3.80 Å)", "energy_meV_per_magnetic_atom": 5.9}]}, "ground_state": {"method": "r²SCAN+U", "program": "dft", "energy_above_hull_meV_per_atom": 0}, "notes_on_the_results": {"notes": ["By their coarse meshes of k-points, the list's energies can be several meV off.", "The magnetic order is undecided, since the lowest states are too close to rank with confidence. One of them has opposed spins and no net moment, and the values are for another.", "This is the lowest state found from eight collinear starts. The list's distances and energies, per Ce or Am atom, are from rougher runs with fewer k-points, on the structure relaxed from parallel spins. With the full k-points, and relaxed only where that promised a gain, the best other state lies 0.7 meV per Ce or Am atom higher. The list leaves out further states, from +2.8 up."]}}